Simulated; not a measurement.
{"molecule": "MoS", "what": "How molybdenum monosulfide ionises, takes up an electron and breaks into ions, in the gas", "formula": "MoS", "about": "Each species is calculated as one molecule in vacuum, in its lowest form found. Molecules are chosen to fill series, and some have never been made.", "series": ["The ions of MS, in the gas", "The ions of MoX (X doubly bound), in the gas", "The ions of MoOₙS, in the gas", "The ions of MoSₙ, in the gas", "The ions of MoSFₙ, in the gas", "The ions of MoSClₙ, in the gas", "Ions by the loss of S from MS, in the gas", "Ions by the loss of X from MoX (X doubly bound), in the gas", "Ions by the loss of S from MoOₙS, in the gas", "Ions by the loss of S from MoSₙ, in the gas", "Ions by the loss of S from MoSFₙ, in the gas", "Ions by the loss of S from MoSClₙ, in the gas"], "method": {"program": "PySCF 2.15.1, with density fitting. Our own code converges most of its orbitals, by direct minimisation, moves the atoms, and does some of its sums in a faster order.", "structures": "Relaxed in ωB97X-D3(BJ) and def2-TZVP (def2-SVP on C and H past 12 atoms), with core potentials beyond Kr, and with diffuse s and p functions for an anion. Differences of its forces gave the harmonic vibrations. Hirshfeld's charges and spins rest on spherical, spin-restricted Hartree–Fock atoms in their ground configurations, with fractional fillings.", "search": "A neutral's shapes, conformers and spins were searched with the learned potential OrbMol-v2, and then with DFT. Each ion was relaxed in its likely spins, first in def2-SVP, from the neutral's structure, from forms that the potential proposed and, with up to 8 atoms, from stretched and bent ones. It's the lowest form that any start reached, even if its bonds changed. Other isomers weren't searched for, and may lie lower.", "energies": "Differences of single points on those structures, with all electrons and scalar relativity (X2C), in x2c-TZVPPall with diffuse s, p and d functions (on H, x2c-TZVPall with a diffuse s). Each electronic state is the lowest found in ωB97X-D3(BJ), and the other methods start from it. Open shells are unrestricted, and so is a singlet where that was found to lower it. The main method is ωB97M-V, whose VV10 term is added after convergence, and B2GP-PLYP is a double hybrid. Each species has the spin that is lowest in ωB97M-V, unless all three other functionals put another lower. PBE0, and r²SCAN more so, tend to spread a hole or an extra electron too widely, which makes such ions too stable. An anion counts only if it holds its electron, in ωB97M-V and at its own structure, since the energy of one that doesn't depends on the basis.", "CCSD(T)": "On BHandHLYP's determinant of the same state, in x2c-QZVPPall with diffuse s to f functions (on H, x2c-TZVPPall with diffuse s and p). The empty orbitals are cut to the natural ones with fillings over about 10⁻⁴, and MP2 adds the rest. The valence is correlated, with the outer core of groups 1 to 12 and the filled d shell of groups 13 and 14. It isn't extrapolated to a complete basis.", "shared_terms": "Every method's value includes the same spin–orbit shift, from two-component X2C with Boettger's screening, in a split-valence basis, with 30% exact and 70% non-collinear Slater exchange, whose spin part is scaled where a transition metal's spin would otherwise change. In tests that scaling itself lowered a state by up to 0.14 eV (2% of an ionisation energy), and which states had it isn't recorded. The shift can also miss much of a degenerate level's lowering, which matters most in small radicals of heavy metals. Adiabatic values and thresholds are for 0 K, with the same unscaled zero-point energies. Vertical ones have none. An affinity is positive where the anion lies below the neutral."}, "checks_against_measurements": ["On 24 measured vertical ionisation energies of transition metals' compounds (d⁰ and d¹⁰ halides and oxides, metallocenes and two carbonyls), ωB97M-V is off by a mean of 0.22 eV (2.3%), which passes the limit of 5% that was set beforehand, as do its trends. It had no case like this one, so this counts as unchecked.", "On 23 measured adiabatic ionisation energies of transition metals' compounds (small oxides, carbonyls, Cp compounds and three monofluorides), ωB97M-V is off by a mean of 0.22 eV (2.9%), which passes the limit of 5% that was set beforehand, as do its trends. It had no case like this one, so this counts as unchecked.", "On 36 measured adiabatic electron affinities of transition metals' compounds (mostly oxides and carbonyls, with only two halides), ωB97M-V is off by a mean of 0.20 eV (9.8%), which passes the limit of 12% that was set beforehand, as do its trends. It had no case like this one, so this counts as unchecked.", "On 14 measured vertical detachment energies (two thirds of them of metal halides' closed-shell anions), ωB97M-V is off by a mean of 0.13 eV (2.7%), but that is too few to judge. It gave no value for 1 more. Its mean signed error is -2.0%, and its largest is 0.22 eV. Its differences between related molecules are 17% off, and 5 of the 5 that are clearly not zero have the right sign. The other methods' mean errors are PBE0-D3(BJ) 11.1% on 14, r²SCAN-D4 15.0% on 14, B2GP-PLYP-D3(BJ) 5.4% on 14, CCSD(T) 1.2% on 14.", "On 16 measured thresholds of dissociative ionisation (of halomethanes, three hydrides and three carbonyls), ωB97M-V is off by a mean of 0.25 eV (2.1%), which passes the limit of 3% that was set beforehand, as do its trends. It had no case like this one, so this counts as unchecked.", "Vertical affinities and the other thresholds have no check of their own."], "check_of_the_search": "120 of these molecules, of up to 25 atoms, were drawn at random and calculated again from other starts, with twice the search. Of 63 main-group ones, 59 kept their ionisation energies and adiabatic affinity within 0.05 eV (about 0.5% of an ionisation energy), and in 1 a value changed by over 0.2 eV or only one search found the ion. Of 57 with a transition metal, 54 kept their ionisation energies and adiabatic affinity within 0.05 eV (about 0.5% of an ionisation energy), and in none a value changed by over 0.2 eV or only one search found the ion.", "check_in_a_second_code": "Psi4 1.11 repeated ωB97M-V's single points for 56 small molecules drawn at random, from its own first guess and with no search for the electronic state. Of 99 adiabatic ionisation energies and affinities, 88 agree within 0.02 eV (about 0.2% of an ionisation energy, or 1% of an affinity), and 9 differ by over 0.1 eV. In 8 of those Psi4's total energies are the higher, as they would be if it stopped in a higher state. The median difference is 0.3 meV. ", "doubts": ["Some of these results are doubtful; see the notes after them."], "ionisation": {"vertical_ionisation_energy": {"eV": {"ωB97M-V": 7.39, "PBE0-D3(BJ)": 7.46, "r²SCAN-D4": 7.47, "B2GP-PLYP-D3(BJ)": 7.42, "CCSD(T)": 7.31}, "agreement": "They agree on its sign, and span 0.16 eV (2% of ωB97M-V's).", "of_which_eV": {"spin–orbit": 0.05}}, "adiabatic_ionisation_energy": {"eV": {"ωB97M-V": 7.34, "PBE0-D3(BJ)": 7.44, "r²SCAN-D4": 7.46, "B2GP-PLYP-D3(BJ)": 7.32, "CCSD(T)": 7.26}, "agreement": "They agree on its sign, and span 0.20 eV (3% of ωB97M-V's).", "of_which_eV": {"zero-point": 0.0, "spin–orbit": 0.05}}, "the_ion's_relaxation_from_the_neutral's_structure_in_ωB97M-V_eV": -0.05, "the_orbital_that_is_emptied_in_ωB97M-V": {"percent_on": {"S 3p": 56, "Mo 4d": 38, "beyond the free atoms' filled and partly filled shells": 6}, "rms_radius_Å": 1.8, "without_that_electron_it_is_a": "quartet"}}, "attachment": {"vertical_electron_affinity": {"eV": {"ωB97M-V": 1.44, "PBE0-D3(BJ)": 1.44, "r²SCAN-D4": 1.49, "B2GP-PLYP-D3(BJ)": 1.43, "CCSD(T)": 1.41}, "agreement": "They agree on its sign, and span 0.08 eV (6% of ωB97M-V's).", "of_which_eV": {"spin–orbit": -0.04}}, "adiabatic_electron_affinity": {"eV": {"ωB97M-V": 1.55, "PBE0-D3(BJ)": 1.54, "r²SCAN-D4": 1.59, "B2GP-PLYP-D3(BJ)": 1.53, "CCSD(T)": 1.52}, "agreement": "They agree on its sign, and span 0.07 eV (5% of ωB97M-V's).", "of_which_eV": {"zero-point": 0.0, "spin–orbit": -0.04}}, "anion's_vertical_detachment_energy": {"eV": {"ωB97M-V": 1.61, "PBE0-D3(BJ)": 1.59, "r²SCAN-D4": 1.63, "B2GP-PLYP-D3(BJ)": 1.67, "CCSD(T)": 1.59}, "agreement": "They agree on its sign, and span 0.08 eV (5% of ωB97M-V's).", "of_which_eV": {"spin–orbit": -0.03}}, "the_ion's_relaxation_from_the_neutral's_structure_in_ωB97M-V_eV": -0.1, "the_extra_electron's_orbital_in_the_relaxed_anion_in_ωB97M-V": {"percent_on": {"S 3p": 50, "Mo 4d": 36, "beyond the free atoms' filled and partly filled shells": 14}, "rms_radius_Å": 2.1, "without_that_electron_it_is_a": "quintet"}}, "breaking": {"a_threshold_is": "The least energy that an electron has to bring, for two parts at rest in their lowest forms. An ion can appear later than that, since no barrier or rate of breaking is calculated, and attachment happens only at the molecule's resonances, which aren't calculated either. A negative threshold means that the step gives out energy. To break a bond into neutrals or an ion pair, an electron usually has to excite the molecule first, which can take several eV more than the energy given. Only the breaks that are listed were calculated, and another, such as one within a ligand or the loss of H2 or HX, may need less.", "breaks": [{"parts": [{"species": "Mo", "name": "molybdenum atom", "spins": {"Mo": "septet", "Mo⁺": "sextet", "Mo⁻": "sextet"}, "in_ωB97M-V_eV": {"adiabatic ionisation energy": 6.91, "adiabatic electron affinity": 0.62}}, {"species": "S", "name": "sulfur atom", "spins": {"S": "triplet", "S⁺": "quartet", "S⁻": "doublet"}, "in_ωB97M-V_eV": {"adiabatic ionisation energy": 10.38, "adiabatic electron affinity": 2.13}}], "thresholds": [{"bond dissociation energy at 0 K": "MoS → Mo + S", "eV": {"ωB97M-V": 3.65, "PBE0-D3(BJ)": 3.68, "r²SCAN-D4": 3.83, "B2GP-PLYP-D3(BJ)": 3.76, "CCSD(T)": 3.73}, "agreement": "They agree on its sign, and span 0.18 eV (5% of ωB97M-V's).", "of_which_eV": {"zero-point": -0.03, "spin–orbit": 0.05}}, {"dissociative ionisation": "e⁻ + MoS → Mo⁺ + S + 2 e⁻", "eV": {"ωB97M-V": 10.56, "PBE0-D3(BJ)": 10.87, "r²SCAN-D4": 11.3, "B2GP-PLYP-D3(BJ)": 10.74, "CCSD(T)": 10.81}, "agreement": "They agree on its sign, and span 0.74 eV (7% of ωB97M-V's).", "of_which_eV": {"zero-point": -0.03, "spin–orbit": 0.05}, "dissociation_energy_of_MoS⁺_into_these_in_ωB97M-V_eV": 3.22}, {"dissociative ionisation": "e⁻ + MoS → Mo + S⁺ + 2 e⁻", "eV": {"ωB97M-V": 14.03, "PBE0-D3(BJ)": 14.08, "r²SCAN-D4": 14.2, "B2GP-PLYP-D3(BJ)": 14.03, "CCSD(T)": 13.98}, "agreement": "They agree on its sign, and span 0.22 eV (2% of ωB97M-V's).", "of_which_eV": {"zero-point": -0.03, "spin–orbit": 0.05}, "dissociation_energy_of_MoS⁺_into_these_in_ωB97M-V_eV": 6.68}, {"dissociative attachment": "e⁻ + MoS → Mo⁻ + S", "eV": {"ωB97M-V": 3.03, "PBE0-D3(BJ)": 3.33, "r²SCAN-D4": 3.5, "B2GP-PLYP-D3(BJ)": 3.2, "CCSD(T)": 3.03}, "agreement": "They agree on its sign, and span 0.47 eV (16% of ωB97M-V's).", "of_which_eV": {"zero-point": -0.03, "spin–orbit": 0.04}, "dissociation_energy_of_MoS⁻_into_these_in_ωB97M-V_eV": 4.58}, {"dissociative attachment": "e⁻ + MoS → Mo + S⁻", "eV": {"ωB97M-V": 1.52, "PBE0-D3(BJ)": 1.61, "r²SCAN-D4": 1.7, "B2GP-PLYP-D3(BJ)": 1.76, "CCSD(T)": 1.7}, "agreement": "They agree on its sign, and span 0.24 eV (16% of ωB97M-V's).", "of_which_eV": {"zero-point": -0.03, "spin–orbit": 0.03}, "dissociation_energy_of_MoS⁻_into_these_in_ωB97M-V_eV": 3.07}, {"ion pair": "e⁻ + MoS → Mo⁺ + S⁻ + e⁻", "eV": {"ωB97M-V": 8.43, "PBE0-D3(BJ)": 8.8, "r²SCAN-D4": 9.17, "B2GP-PLYP-D3(BJ)": 8.73, "CCSD(T)": 8.79}, "agreement": "They agree on its sign, and span 0.74 eV (9% of ωB97M-V's).", "of_which_eV": {"zero-point": -0.03, "spin–orbit": 0.03}}]}], "notes": ["In ωB97M-V the lowest dissociative ionisation here is e⁻ + MoS → Mo⁺ + S + 2 e⁻, at 10.56 eV. It's the lowest in the other methods too.", "In ωB97M-V the lowest dissociative attachment here is e⁻ + MoS → Mo + S⁻, at 1.52 eV. It's the lowest in the other methods too."]}, "structures": [{"species": "MoS", "spin": "quintet", "⟨S²⟩_in_ωB97M-V": 6.13, "spins_relaxed": ["singlet", "triplet", "quintet"], "starts_relaxed": {"by the learned potential": 30, "by DFT": 9}, "in_ωB97X-D3(BJ)": {"parts": [{"part": "Mo", "count": 1, "Hirshfeld_charge_e": 0.34, "Hirshfeld_spin": 4.05}, {"part": "S", "count": 1, "distances_Å": {"Mo–S": 2.106}, "Hirshfeld_charge_e": -0.34, "Hirshfeld_spin": -0.05}], "zero_point_energy_eV": 0.032, "harmonic_wavenumbers_cm⁻¹": "522", "atoms_Å": "Mo 0.000 0.000 0.000; S -2.076 0.043 -0.356"}}, {"species": "MoS⁺", "spin": "quartet", "⟨S²⟩_in_ωB97M-V": 3.96, "spins_relaxed": ["doublet", "quartet", "sextet"], "starts_relaxed": {"by DFT": 9}, "in_ωB97X-D3(BJ)": {"parts": [{"part": "Mo", "count": 1, "Hirshfeld_charge_e": 0.91, "Hirshfeld_spin": 3.35}, {"part": "S", "count": 1, "distances_Å": {"Mo–S": 2.033}, "Hirshfeld_charge_e": 0.09, "Hirshfeld_spin": -0.35}], "zero_point_energy_eV": 0.035, "harmonic_wavenumbers_cm⁻¹": "567", "atoms_Å": "Mo 0.000 0.000 0.000; S -2.007 0.068 -0.314"}}, {"species": "MoS⁻", "spin": "sextet", "⟨S²⟩_in_ωB97M-V": 8.79, "spins_relaxed": ["doublet", "quartet", "sextet"], "electronic_energies_of_other_low_spins_over_this_one_eV": {"quartet": {"ωB97M-V": 0.32, "PBE0-D3(BJ)": 0.6, "r²SCAN-D4": 0.69, "B2GP-PLYP-D3(BJ)": 0.42, "note": "This is a mixture of spins (⟨S²⟩ is 4.05 in ωB97M-V), so the pure quartet's gap may differ much."}}, "starts_relaxed": {"by DFT": 9}, "in_ωB97X-D3(BJ)": {"parts": [{"part": "Mo", "count": 1, "Hirshfeld_charge_e": -0.29, "Hirshfeld_spin": 4.87}, {"part": "S", "count": 1, "distances_Å": {"Mo–S": 2.197}, "Hirshfeld_charge_e": -0.71, "Hirshfeld_spin": 0.13}], "zero_point_energy_eV": 0.029, "harmonic_wavenumbers_cm⁻¹": "463", "atoms_Å": "Mo 0.000 0.000 0.000; S -2.166 0.100 -0.354"}}], "notes_on_the_results": {"doubts": ["ωB97M-V is 0.35 eV from CCSD(T) for e⁻ + MoS → Mo⁺ + S⁻ + e⁻, so the main value is unsure.", "CCSD(T) is unsure, since its triples move it by 0.64 eV for e⁻ + MoS → Mo⁺ + S + 2 e⁻.", "In the reference determinant of CCSD(T), MoS⁺ is a mixture of spins (⟨S²⟩ is 4.11, against 3.75 for a pure quartet), which makes CCSD(T) and B2GP-PLYP-D3(BJ) less sure.", "In ωB97M-V, MoS⁺ at the neutral's structure is a mixture of spins (⟨S²⟩ is 4.12, against 3.75 for a pure quartet), and no energy is corrected for that.", "In the reference determinant of B2GP-PLYP-D3(BJ), MoS at the anion's structure is a mixture of spins (⟨S²⟩ is 6.57, against 6.00 for a pure quintet), which makes B2GP-PLYP-D3(BJ) less sure."]}, "run_times": ["search over shapes, conformers and spins, with the learned potential OrbMol-v2 (2 atoms): 12 s on 4 vCPUs (AMD EPYC).", "ωB97X-D3(BJ) relaxations of a neutral species, with its vibrations, and its single points in four functionals and with spin–orbit coupling, and its ions at that structure, its Hartree–Fock orbitals and its dipole in small fields, in PySCF, 3 runs (1 to 2 atoms): 23 to 218 s each on 4 vCPUs (AMD EPYC, Intel Xeon).", "CCSD(T) in a quadruple-zeta basis, in PySCF, 9 runs (1 to 2 atoms): 6 to 263 s each on 4 vCPUs (AMD EPYC, Intel Xeon).", "ωB97X-D3(BJ) relaxations of a cation, with its vibrations, and its single points in four functionals and with spin–orbit coupling, in PySCF, 3 runs (1 to 2 atoms): 10 to 214 s each on 4 vCPUs (AMD EPYC).", "ωB97X-D3(BJ) relaxations of an anion, with its vibrations, and its single points in four functionals and with spin–orbit coupling, in PySCF, 3 runs (1 to 2 atoms): 16 to 209 s each on 4 vCPUs (AMD EPYC)."]}